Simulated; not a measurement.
{"formula": "BaMnO2Se", "space_group": "Cmcm", "property": "band gap and magnetic moments under pressure", "method": {"name": "r²SCAN, from cells of slightly less and more volume with the shape and atoms relaxed, at 0 K", "program": "dft", "known_error": "In our tests of r²SCAN on nine mostly stiff crystals without moments, the gap's dE/d ln V was on average 1.0 eV from the measured one and its dE/dP 7 meV per GPa, though a soft crystal's error per GPa can be many times that, and those tests say nothing of a magnet's slopes."}, "notes": ["The remaining notes are on the crystal's structure and ground state.", "r²SCAN can choose the wrong magnetic order, or give one to a crystal that really has none."], "caution": "Some of these results are doubtful; see the notes after them.", "structure": {"cell": {"a": 6.229, "b": 12.213, "c": 5.433}, "sites": [["Ba", "4c", 0, 0.1302, 0.25], ["Mn", "4c", 0, 0.5194, 0.25], ["O", "8e", 0.2977, 0, 0], ["Se", "4c", 0, 0.7141, 0.25]], "relaxed_in": "r²SCAN", "starting_structure": "a calculated one from the Alexandria database"}, "values": {"gap_slope_with_pressure_meV_per_GPa": 9.4, "gap_slope_with_log_volume_eV": -0.41, "least_direct_gap_slope_with_log_volume_eV": -0.41, "log_moment_slope_with_log_volume": 0.19, "hydrostatic_bulk_modulus_GPa": 43.8}, "ground_state": {"method": "r²SCAN", "program": "dft", "energy_above_hull_meV_per_atom": 99, "band_gap_eV": 0.71, "magnetic_order": "antiferromagnetic"}, "notes_on_the_results": {"notes": ["With 2% less and more volume (steps of 0.02 in ln V), and the shape and atoms relaxed, in the same magnetic order, the pressure changes by +0.91 and −0.84 GPa, which is a bulk modulus of 43.8 GPa. Each 1% of volume changes a by 0.15%, b by 0.81% and c by 0.03%.", "The r²SCAN gap changes by +9 meV when squeezed and by −7 meV when stretched, so dE/d ln V is −0.41 eV and dE/dP is 9.4 meV per GPa.", "The gap stays direct, so the least direct gap has nearly the same slope.", "The integral of the spin density's size, which is 0.69 μB per atom, changes by −0.37% when squeezed and by +0.37% when stretched, so d ln m/d ln V is 0.19.", "A slope of under 1 eV in the volume is within the method's error, so even its sign is unsure.", "The remaining notes are on the crystal's structure and ground state.", "The crystal's relaxation moved far from the starting structure.", "Without a U, the gap in r²SCAN of a compound with moments on an open d shell can be several times too narrow."]}, "run_times": {"this_property": ["r²SCAN relaxation in a fixed cell, 7 runs (20 atoms, 96 k-points, spin-polarised): from 15 s (1 step) to 64 s (4 steps) on 16 vCPUs, summing to 4.1 min.", "r²SCAN single point with band energies, 3 runs (20 atoms, 96 k-points, bands at 28 k-points, spin-polarised): 14 to 47 s each on 16 vCPUs, summing to 76 s.", "Together these used 86 vCPU-minutes."]}}